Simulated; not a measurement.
{"formula": "KTl2NdBr6", "space_group": "R3", "property": "refractive index and optical absorption", "method": {"name": "r²SCAN+rVV10 by independent particles, moved to HSE06's gap, without excitons, local fields, phonons or spin–orbit coupling", "program": "our DFT code", "known_error": "We have no test with 4f electrons held in the core, and in our tests on 54 other crystals with direct gaps over 1.2 eV, it missed the refractive index measured below the gap by 3% on average."}, "notes": ["If p, d or f levels of Tl form a band edge, spin–orbit coupling mixes them, which can brighten a weak or forbidden transition, though not one that parity forbids. The 4f electrons of Nd are held in the core, so every transition from or to them is missing, and the real crystal can absorb light below these onsets.", "The onsets share the error of HSE06's gap. In our tests on ten halides of Tl or Pb, HSE06 without spin–orbit coupling missed the measured gap by 0.3 eV on average, either way.", "In our tests on five halides of Tl or Pb, HSE06's gap with the coupling was 0.4 to 1.0 eV narrower than the measured one.", "Coordinates of k are in the reciprocal axes of the conventional cell.", "The remaining notes are on the crystal's structure and ground state.", "Nd is calculated as trivalent, with its 4f electrons held in the core, so their moment and levels are left out. Its PAW file is pslibrary's, regenerated with an added f projector that was set by agreement with VASP.", "The gap in r²SCAN+rVV10 is usually too narrow, but the 4f levels that are left out, above all Pr's and Tb's, can really lie inside a wide gap, and make the real one narrower still.", "With spin–orbit coupling a gap in r²SCAN+rVV10 is usually too narrow, so it needn't be nearer the real one than the gap without.", "The ground state's values with spin–orbit coupling are our DFT code's without it, plus the changes that VASP finds in r²SCAN, since our DFT code can't add it with our PAW files that hold 4f electrons in the core."], "caution": "Some of these results are doubtful; see the notes after them.", "structure": {"cell": {"a": 8.2, "c": 19.441}, "sites": [["K", "3a", 0, 0, 0], ["Tl", "3a", 0, 0, 0.2178], ["Tl", "3a", 0, 0, 0.7319], ["Nd", "3a", 0, 0, 0.5114], ["Br", "9b", 0.0145, 0.7331, 0.6061], ["Br", "9b", 0.0659, 0.3397, 0.1026]], "relaxed_in": "r²SCAN+rVV10", "starting_structure": "a calculated one from the Alexandria database"}, "values": {"refractive_index_at_long_wavelengths": 1.89, "electronic_permittivity": 3.56, "refractive_index_at_589_nm": 1.95, "refractive_index_at_589_nm_by_polarisation": {"across c": 1.96, "along c": 1.92}, "birefringence_at_long_wavelengths": 0.037, "birefringence_at_589_nm": 0.043, "abbe_number": 22, "onset_of_direct_absorption_at_1_per_μm_eV": 4.86, "onset_above_band_gap_eV": 0.15, "onset_of_direct_absorption_at_10_per_μm_eV": 4.9, "direct_absorption_at_589_nm_per_μm": 0, "efficiency_of_an_ideal_solar_cell_0.5_μm_thick_by_direct_absorption_percent": 0.0}, "ground_state": {"method": "r²SCAN+rVV10", "program": "our DFT code", "energy_above_hull_meV_per_atom": 71, "magnetic_order_without_4f_moments": "none"}, "notes_on_the_results": {"notes": ["Every transition is moved up by 0.58 eV, which makes the least direct gap 4.86 eV, as in HSE06. The band gap in HSE06 is 4.72 eV, and without phonons nothing is absorbed between the two.", "The transition across r²SCAN+rVV10's least direct gap, at the zone-boundary point k = (0.5, 0, 0.5), is weak: its Kane energy 2|p|²/m is 0.50 eV, as a mean over polarisations (0.65 across c and 0.20 along c). The first transition at that point whose mean Kane energy is 1 eV or more lies 0.74 eV higher. But absorption is strong just above that gap, so the transition across the least direct gap doesn't describe the edge.", "Up to 12 eV, the mean ε₂, smoothed by 0.1 eV, has peaks of 3.3 at 5.1 eV, 6.4 at 6.1 eV, 4.6 at 7.3 eV and 3.7 at 8.0 eV.", "Spin–orbit coupling, which is left out, narrows the least direct gap by an estimated 0.26 eV, and may move the onsets by as much.", "The remaining notes are on the crystal's structure and ground state.", "The ground state's band edges weren't searched for again with spin–orbit coupling, so its gap with that may be too wide."]}, "run_times": {"this_property": ["Our DFT code, HSE06 single point with band energies (10 atoms, 16 k-points, bands at 3 k-points): 32 s on 16 vCPUs (Intel Xeon).", "Our DFT code, r²SCAN+rVV10 single point with independent-particle optics (10 atoms, 4×4×4 k-mesh, 113 bands, k·p interpolation between the k-points): 2.1 min on 4 vCPUs (Intel Xeon).", "Our DFT code, r²SCAN+rVV10 single point with independent-particle optics (10 atoms, 4×4×4 k-mesh, 1 k-point for the optics, 35 empty bands): 94 s on 4 vCPUs (Intel Xeon).", "Together these used 23 vCPU-minutes."]}}